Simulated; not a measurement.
{"formula": "Cs2MgU3O12", "space_group": "R-3m", "property": "plasma frequency and Fermi velocity", "method": {"name": "r²SCAN", "program": "The DFT code and BoltzTraP2 26.3.1", "known_error": "In our tests on 28 metals, its plasma frequencies missed the measured ones by 13% in the median and were mostly too high, most of all in the magnets Fe and FeSn, at 1.7 and 2.6 times the measured."}, "notes": ["BoltzTraP2 interpolated the bands from 231 irreducible k-points. The sums over the Fermi surface are at 300 K, without spin–orbit coupling. The plasma frequency is Drude's, unscreened. All electrons are taken to have one mean free path λ, which isn't calculated. Correlations that make electrons heavier are left out.", "In reality an actinide's 5f bands are much changed by spin–orbit coupling and by correlation, which are left out, so these figures are only a rough guide wherever those bands reach the Fermi level.", "These are the figures of the magnetic order that is given, and can change much with that order.", "The remaining notes are on the crystal's structure and ground state.", "The ground state's two gaps alone don't show whether spin–orbit coupling has inverted the bands.", "Without a U, r²SCAN can turn an insulating oxide or halide with moments into a metal.", "r²SCAN can give a metal moments that are too large, or that the real one lacks, and can choose the wrong order."], "caution": "The crystal's structure or ground state is in some doubt; see the notes after the results.", "structure": {"cell": {"a": 7.998, "c": 17.582}, "sites": [["Cs", "6c", 0, 0, 0.3756], ["Mg", "3a", 0, 0, 0], ["U", "9d", 0.5, 0, 0.5], ["O", "18h", 0.1253, 0.8747, 0.9361], ["O", "18h", 0.1278, 0.8722, 0.1915]], "relaxed_in": "r²SCAN", "starting_structure": "a calculated one from the Alexandria database"}, "values": {"plasma_frequency_eV": 1.08, "rms_fermi_velocity_1e5_m_per_s": 1.23, "resistivity_times_mean_free_path_1e-16_ohm_m2": 56.7, "lowest_plasma_frequency_eV": 0.95, "highest_plasma_frequency_eV": 1.32, "resistivity_times_mean_free_path_along_best_axis_1e-16_ohm_m2": 39.3, "resistivity_times_mean_free_path_along_worst_axis_1e-16_ohm_m2": 72.8, "spin_polarisation_of_current_percent": -5}, "ground_state": {"method": "r²SCAN", "program": "dft", "energy_above_hull_meV_per_atom": 99, "magnetic_order": "ferromagnetic", "kind_of_order_is_decided_in_this_method": false}, "notes_on_the_results": {"notes": ["The plasma frequency is 0.95 eV in the ab plane and 1.32 along c, with a root mean square of 1.08.", "The resistivity times λ is 72.8 × 10⁻¹⁶ Ω m² in the ab plane and 39.3 along c, with a harmonic mean of 56.7.", "The mean plasma frequency is 0.75 eV for the majority spin and 0.79 eV for the minority spin, which add in squares. In these sums the two spins have 0.15 and 0.39 states per eV and atom, with root-mean-square velocities of 1.58 and 1.05 × 10⁵ m/s. With one relaxation time, the current's spin polarisation is 5%, in favour of the minority spin.", "The remaining notes are on the crystal's structure and ground state.", "The magnetic order is undecided, since the lowest states are too close to rank with confidence.", "The ground state's Fermi level lies about 0.5 eV below a gap of about 1.8 eV, with 2 holes between them for every 18 atoms.", "The moments vanish in a run with spin–orbit coupling, so the magnetic order that is given may exist only without it."]}, "run_times": {"this_property": ["r²SCAN single point with band energies, 5 runs (18 atoms, 7×7×7 k-mesh, spin-polarised): from 28 s (bands at 44 k-points) to 98 s (bands at 320 k-points) on 16 vCPUs (Intel Xeon), summing to 5.1 min.", "BoltzTraP2, band interpolation and Boltzmann transport, 3 runs (18 atoms, 11 bands): from 4 s (44 irreducible k-points) to 4 s (231 irreducible k-points) on 4 vCPUs (AMD EPYC), summing to 12 s.", "Together these used 83 vCPU-minutes."]}}